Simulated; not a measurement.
{"formula": "Y6SnAs2Se3", "space_group": "C2/m", "property": "plasma frequency and Fermi velocity", "method": {"name": "r²SCAN+rVV10", "program": "The DFT code and BoltzTraP2 26.3.1", "known_error": "In our tests on 28 metals, its plasma frequencies missed the measured ones by 13% in the median and were mostly too high, most of all in the magnets Fe and FeSn, at 1.7 and 2.6 times the measured."}, "notes": ["BoltzTraP2 interpolated the bands from 1453 irreducible k-points. The sums over the Fermi surface are at 300 K, without spin–orbit coupling. The plasma frequency is Drude's, unscreened. All electrons are taken to have one mean free path λ, which isn't calculated. Correlations that make electrons heavier are left out."], "values": {"plasma_frequency_eV": 3.88, "rms_fermi_velocity_1e5_m_per_s": 7.12, "resistivity_times_mean_free_path_1e-16_ohm_m2": 23.9, "lowest_plasma_frequency_eV": 3.71, "highest_plasma_frequency_eV": 3.96, "resistivity_times_mean_free_path_along_best_axis_1e-16_ohm_m2": 22.2, "resistivity_times_mean_free_path_along_worst_axis_1e-16_ohm_m2": 26.1}, "structure": {"cell": {"a": 18.031, "b": 4.134, "c": 8.292, "beta": 103.2}, "sites": [["Y", "4i", 0.1684, 0, 0.0937], ["Y", "4i", 0.1703, 0, 0.5766], ["Y", "4i", 0.497, 0, 0.7441], ["Sn", "2a", 0, 0, 0], ["As", "4i", 0.3323, 0, 0.6645], ["Se", "2c", 0, 0, 0.5], ["Se", "4i", 0.3334, 0, 0.1681]], "relaxed_in": "r²SCAN+rVV10", "starting_structure": "a calculated one from the Alexandria database"}, "ground_state": {"method": "r²SCAN+rVV10", "program": "dft", "energy_above_hull_meV_per_atom": 17, "magnetic_order": "none"}, "notes_on_the_results": {"notes": ["The plasma frequency is 3.71 eV at 23° from c and 3.96 across that direction, with a root mean square of 3.88. On their own k-mesh, these sums have 0.29 states per eV and atom at the Fermi level.", "The resistivity times λ is 22.2 × 10⁻¹⁶ Ω m² along b, 23.8 at 31° from the normal to the ab plane and 26.1 at 9° from [10−1], with a harmonic mean of 23.9."]}, "run_times": {"this_property": ["r²SCAN+rVV10 single point with band energies, 7 runs (12 atoms, 160 k-points): from 16 s (bands at 82 k-points) to 59 s (bands at 1,453 k-points) on 16 vCPUs, summing to 3.5 min.", "BoltzTraP2, band interpolation and Boltzmann transport, 4 runs (12 atoms): from 4 s (4 bands, 82 irreducible k-points) to 11 s (5 bands, 1,453 irreducible k-points) on 4 vCPUs (AMD EPYC), summing to 24 s.", "Together these used 57 vCPU-minutes."]}}